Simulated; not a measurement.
{"formula": "Ca8PtAg2", "space_group": "C2/m", "property": "optical response and colour of a metal", "method": {"name": "r²SCAN", "program": "dft", "known_error": "In our tests on 21 metals, its reflectance near 633 nm missed the measured one by 4 percentage points in the median, but by 19 to 28 in copper, TiN and AuAl₂, and in an earlier test by 38 in VN."}, "notes": ["The spectrum is that of independent particles, without local fields or spin–orbit coupling. The free electrons' damping isn't calculated, but taken as 0.1 eV. The transitions between bands are smeared by 0.1 eV, and their lifetimes, which would smooth peaks and dips, are left out.", "A reflectance is a flat surface's at normal incidence, and the colour is that of its mirror reflection in daylight. They and ε are means over polarisations. The film is free-standing and has that mean ε, and the sunlight is AM1.5G. The sphere is far smaller than the wavelength, and a value for a range is a mean over photon energy.", "The lowest plasmon is taken as the first energy at which ε₁ rises through zero with an ε₂ under 2, or under 5 if that zero is sharp. The strongest peak of energy loss can lie far higher. Over 8 eV ε₁ often grazes zero, so the plasmon can be many eV wide, and another zero could have counted. Its energy hasn't been tested against measurement."], "structure": {"cell": {"a": 18.969, "b": 5.197, "c": 7.173, "beta": 106.06}, "sites": [["Ca", "4i", 0.0888, 0, 0.4191], ["Ca", "4i", 0.1565, 0, 0.9645], ["Ca", "4i", 0.2893, 0, 0.6845], ["Ca", "4i", 0.4691, 0, 0.1955], ["Pt", "2a", 0, 0, 0], ["Ag", "4i", 0.3138, 0, 0.2797]], "relaxed_in": "r²SCAN", "starting_structure": "a calculated one from the Alexandria database"}, "values": {"unscreened_plasma_energy_of_free_electrons_eV": 3.09, "least_unscreened_plasma_energy_over_polarisations_eV": 2.98, "polarisation_of_plasmon_and_onset": "none, as they are those of the mean ε", "lowest_plasmon_eV": 9.74, "interband_onset_eV": null, "reflectance_percent": {"450 nm": 55, "550 nm": 63, "633 nm": 67, "650 nm": 68}, "permittivity_at_633_nm": {"ε1": -8.6, "ε2": 7.8}, "interband_ε2": {"0.5 eV": 70, "0.75 eV": 40, "1 eV": 23, "1.25 eV": 16, "1.5 eV": 13, "2 eV": 7.2, "3 eV": 3.3, "5 eV": 3.5}, "plasmonic_quality_−ε1/ε2_at_633_nm": 1.1, "colour_CIELAB": {"L*": 84, "a*": -2, "b*": 9, "C*": 9}, "sunlight_absorbed_by_an_opaque_piece_percent": 34, "daylight_through_a_10_nm_film_percent": 51, "width_of_hyperbolic_range_eV": 0.0, "absorption_of_a_small_sphere_in_water_um2_per_um3": {"400 to 700 nm": 52, "700 to 1350 nm": 7.1}, "mean_interband_ε2_from_800_to_2500_nm": 28}, "ground_state": {"method": "r²SCAN", "program": "dft", "energy_above_hull_meV_per_atom": 62, "magnetic_order": "none"}, "notes_on_the_results": {"notes": ["The free electrons' plasma energy is 3.09 eV (3.2 along b, 3.1 at 36° from c and 3.0 at 20° from a). The mean ε₁ first rises through zero at 4.13 eV, but with an ε₂ of 2.6 that is too damped to count as a plasmon. With such a loss a zero counts only if its width is under a fifth of its energy, and this one's width is 2.69 eV. The lowest zero that is sharp, or has little loss, is the plasmon at 9.74 eV.", "Up to 8 eV, the mean ε₂ of the transitions between bands has a local peak of 4.3 at 5.2 eV. It is already over 1 at 0.3 eV, the lowest energy that is looked at, so no onset is given. A clear window, in which it stays under 1 just above the plasmon, is looked for only where the plasmon lies under 5 eV.", "At 633 nm, depending on the polarisation, the reflectance runs from 66 to 70%, a contrast of 4 points.", "Between 0.5 and 5 eV, a small sphere of it in water absorbs with its most prominent peak at 2.75 eV, where its cross-section for each volume is 98 μm² per μm³ and ε is −3.3 + 2.5i for the polarisation that absorbs most. The sphere's plasmon needs ε₁ near −3.5 and a small ε₂.", "From 5.21 eV to 5.86 eV, ε₁ is negative for one polarisation and positive for another, and that is the widest of several such stretches. But to count as hyperbolic it has to be larger in size than ε₂ in both, and no such range is 0.05 eV wide. Within that stretch it comes nearest at 5.44 eV, where ε is −0.68 + 3.3i at 31° from a and 0.77 + 3.6i at 15° from c."]}, "run_times": {"this_property": ["r²SCAN single point with independent-particle optics (11 atoms, 200 k-points, 100-point k-mesh for the optics, 207 bands, k·p interpolation between the k-points): 50 s on 16 vCPUs (AMD EPYC)."]}}